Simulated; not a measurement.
{"formula": "Rb2Ni2TeO6", "space_group": "C2/m", "property": "effective masses", "method": {"name": "r²SCAN+U without spin–orbit coupling or phonons, as the bare bands' conductivity masses, averaged over each edge's carriers at 300 K", "program": "The DFT code and BoltzTraP2 26.3.1"}, "notes": ["A carrier's mass is the harmonic mean over directions.", "The distance to the next band is the least at one k-point, among the states within 0.1 eV of the edge.", "The moments are held in their order, which a real crystal may have lost at 300 K. Another order, even of nearly the same energy, can halve or double a heavy mass.", "Values are capped at 50 mₑ. A heavier mass is only rough, and the interpolation's noise can make it far too light.", "These masses can depend strongly on the U, and with the same U two codes differed by a quarter in one of our tests. Real carriers in such a crystal may hop as small polarons, which are left out.", "The remaining notes are on the crystal's structure and ground state.", "In our tests on oxides of divalent Mn or Ni, the gap in r²SCAN with a U was mostly too narrow, by up to 1.8 eV.", "r²SCAN+U can choose the wrong magnetic order, or give one to a crystal that really has none."], "caution": "Some of these results are doubtful; see the notes after them.", "structure": {"cell": {"a": 5.337, "b": 9.223, "c": 6.821, "beta": 108.46}, "sites": [["Rb", "4g", 0, 0.171, 0], ["Ni", "4h", 0, 0.3336, 0.5], ["Te", "2c", 0, 0, 0.5], ["O", "4i", 0.2469, 0, 0.3416], ["O", "8j", 0.218, 0.1553, 0.6627]], "relaxed_in": "r²SCAN+U (U = 2.4 eV on Ni)", "starting_structure": "a calculated one from the Alexandria database"}, "values": {"electron_mass_mₑ": 0.48, "electron_masses_by_direction_mₑ": {"at 8° from c": 0.56, "across that direction": 0.45}, "electron_density_of_states_mass_mₑ": 0.47, "effective_density_of_conduction_states_at_300_K_per_cm3": 8.1e+18, "distance_to_the_next_conduction_band_of_its_spin_eV": 1.0, "hole_mass_mₑ": 13, "hole_masses_by_direction_mₑ": {"along b": 6.5, "at 9° from the normal to the bc plane": 20, "at 9° from c": "over 50"}, "hole_density_of_states_mass_mₑ": 16, "effective_density_of_valence_states_at_300_K_per_cm3": 1.6e+21, "distance_to_the_next_valence_band_of_its_spin_eV": 0.0}, "ground_state": {"method": "r²SCAN+U", "program": "dft", "energy_above_hull_meV_per_atom": 0, "magnetic_order": "antiferromagnetic"}, "notes_on_the_results": {"notes": ["Holes: 6.46 mₑ along b, 19.6 at 9° from the normal to the bc plane and 53 at 9° from c, with a harmonic mean of 13.3. Their density-of-states mass, with all bands and valleys, is 15.7 mₑ. At the edge's own wavevector, the next band of its spin lies 0.13 eV lower. Among the states within 0.1 eV of the edge, that vertical distance falls to zero.", "The magnetic cell is twice as large as the crystal's primitive cell. That folds the bands, so the next band can be the same one, brought from another wavevector."], "on_the_method": {"known_error": "We have no test on magnets or on bands as narrow as its holes', whose masses depend strongly on the functional and the U, and whose real carriers often hop as small polarons."}}, "run_times": {"this_property": ["r²SCAN+U single point with band energies, 5 runs (22 atoms, 147 k-points, spin-polarised): from 30 s (bands at 137 k-points) to 2.3 min (bands at 320 k-points) on 16 vCPUs, summing to 5.5 min.", "BoltzTraP2, band interpolation and Boltzmann transport (22 atoms, 10 bands, 442 irreducible k-points): 5 s on 4 vCPUs (Intel Xeon).", "Together these used 88 vCPU-minutes."]}}